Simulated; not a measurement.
{"formula": "KAgZnSe2", "space_group": "Cmme", "property": "orbital make-up of the electronic states", "method": {"name": "r²SCAN+rVV10, with Löwdin's projections of the states", "program": "our DFT code", "known_error": "In our tests on 61 crystals, our DFT code and VASP agreed within 0.05 eV on a centre and 1 point on a share nine times in ten, but another choice of orbitals often changes a share by 10 to 60% of itself, and typically moves a centre by 0.1 eV, or by 0.3 for an early metal's d and 0.7 for a metal's p."}, "notes": ["Our DFT code projects the states on free atoms' orbitals, made orthogonal by Löwdin's method, and our own script averages over energy, so counts and shares are approximate.", "A shell's centre is the mean energy of the middle 80% of its filled states, over all its element's atoms, and its marks are the means around their 10% and 90% points. Its count includes its share of the bonds, so a formally empty shell has one too.", "In our tests against measurement (in arXiv:1505.05245 and arXiv:2007.11150), r²SCAN put the d states of Zn and Cd 1.6 to 3.2 eV too high.", "Energies are from the valence-band top, and states are counted down to −12 eV, or −17 for K 3p, Zn 3d and Se 4p. A shell may have gaps between its marks, so its centre is a mean and needn't be a level. Weight in a distant band can pull a mark far out, and the centre too.", "The shares of the highest filled and the lowest empty state are means over any states that are degenerate with them. Those within 0.3 eV can differ, since a flatter band nearby can outweigh that state.", "These states are calculated without spin–orbit coupling, which would split Se 4p.", "The remaining notes are on the crystal's structure and ground state.", "r²SCAN+rVV10 puts Cu's and Ag's filled d levels too high, so such a compound's gap is typically 0.6 to 1.1 eV too narrow, and can close."], "caution": "Some of these results are doubtful; see the notes after them.", "values": {"filled_shells": {"K 3p": {"electrons_per_atom": 6.0, "centre_eV": -14.31, "lower_mark_eV": -14.4, "upper_mark_eV": -14.2}, "Ag 4d": {"electrons_per_atom": 9.8, "centre_eV": -3.87, "lower_mark_eV": -4.9, "upper_mark_eV": -2.5}, "Zn 3d": {"electrons_per_atom": 10.0, "centre_eV": -6.81, "lower_mark_eV": -7.0, "upper_mark_eV": -6.5}, "Se 4p": {"electrons_per_atom": 5.1, "centre_eV": -2.48, "lower_mark_eV": -5.1, "upper_mark_eV": -0.9}}, "shares_within_0.3_eV_of_the_valence_band_top_percent": {"Se 4p": 58, "Ag 4d": 28, "Zn 3d": 1, "the rest": 13}, "shares_within_0.3_eV_of_the_conduction_band_bottom_percent": {"Se 4p": 15, "Ag 4d": 6, "the rest": 78}, "shares_of_the_highest_filled_state_percent": {"Se 4p": 55, "Ag 4d": 32, "the rest": 13}, "shares_of_the_lowest_empty_state_percent": {"Se 4p": 11, "Ag 4d": 7, "the rest": 82}}, "structure": {"cell": {"a": 5.838, "b": 13.692, "c": 6.526}, "sites": [["K", "4g", 0, 0.25, 0.2593], ["Ag", "4c", 0, 0, 0], ["Zn", "4b", 0.25, 0, 0.5], ["Se", "8m", 0, 0.1122, 0.7017]], "relaxed_in": "r²SCAN+rVV10", "starting_structure": "a calculated one from the Alexandria database"}, "ground_state": {"method": "r²SCAN+rVV10", "program": "our DFT code", "energy_above_hull_meV_per_atom": 43, "magnetic_order": "none"}, "notes_on_the_results": {"notes": ["The highest energy at which K 3p holds most of the states is −14.20 eV, and the next band begins 0.65 eV above that.", "The rest of the states lies in shells that aren't named, such as most elements' outer s, or in no orbital, as between the atoms. At the conduction-band bottom it is so large that the named shells are a poor description. Most metals' empty p shells aren't projected on, so their neighbours' counts and shares take in part of that weight."]}, "run_times": {"this_property": ["Our DFT code, r²SCAN+rVV10 single point with density of states (10 atoms, 100 k-points, 1,089-point k-mesh for the density of states): 35 s on 16 vCPUs (Intel Xeon)."]}}